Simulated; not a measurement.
{"formula": "K2TeCl6", "space_group": "Fm-3m", "property": "surface energy and band edges", "of": {"face": "(3 1 1)", "termination": "Cl (out of KCl3), with KCl2 (out of KCl3) at 1.53 Å and Te at 2.30 Å beneath it as cut"}, "method": {"name": "r²SCAN+rVV10 on a slab, with HSE06 for the band edges that are marked so", "program": "dft", "known_error": "In our tests on ten faces, ionisation energies were on average 0.4 eV off in HSE06 and 0.8 in r²SCAN, and up to 1.1 and 1.7 too low (MgO), and seven faces' affinities 0.3 and 0.4 eV off on average, and up to 0.9 and 1.2; the surface energy is untested."}, "notes": ["The cut isn't flat, but goes round some atoms.", "The cut breaks 21.6 K–Cl (3.55 Å) bonds per nm², for the two new faces together.", "The slab is bare and stoichiometric. A learned potential (PET-OMat) chose its cut and starting positions, from which r²SCAN+rVV10 relaxed it, with its middle held. A reconstruction may have been missed.", "The values leave out spin–orbit coupling.", "The remaining notes are on the crystal's structure and ground state.", "A real form can lie above another if it is made at high pressure or temperature. DFT can also misrank two forms, as r²SCAN puts rutile above anatase, and hcp Co above bcc.", "The gap of a halide in r²SCAN+rVV10 is typically 25 to 35% too narrow, by our tests."], "caution": "Some of these results are doubtful; see the notes after them.", "structure": {"cell": {"a": 10.033}, "sites": [["K", "8c", 0.25, 0.25, 0.25], ["Te", "4a", 0, 0, 0], ["Cl", "24e", 0.2528, 0, 0]], "relaxed_in": "r²SCAN+rVV10", "starting_structure": "a calculated one from the Materials Project", "slab": {"atoms": 54, "thickness_A": 18.2, "surface_cell": {"a": 7.09, "b": 12.29, "gamma": 106.8}}}, "values": {"surface_energy_J_per_m2": null, "ionisation_energy_eV": 6.58, "electron_affinity_eV": 3.99, "ionisation_energy_hse06_eV": 6.92, "electron_affinity_hse06_eV": 3.81, "gap_at_face_eV": 2.59, "tensile_surface_stress_averaged_over_directions_N_per_m": -0.2, "outer_atoms_move_out_from_slab_middle_A": {"Cl": -0.08}}, "ground_state": {"method": "r²SCAN+rVV10", "program": "dft", "energy_above_hull_meV_per_atom": 15, "magnetic_order": "none"}, "notes_on_the_results": {"notes": ["Relaxed in a learned potential, the crystal would itself distort in this face's cell. That may have lowered the surface energy by up to 0.04 J/m², so it isn't given as a value. The slab's free planes may have distorted too, so its other values are less sure.", "The remaining notes are on the crystal's structure and ground state.", "The crystal lies 15 meV per atom above another structure of this formula, one built by analogy with a form of K₂TeBr₆, in space group P2_1/c."]}, "run_times": {"this_property": ["The learned potential PET-OMat, first guess at the structure, which DFT may not use (9 atoms): 13 s on 4 vCPUs (AMD EPYC).", "The learned potential PET-OMat, screening and relaxations of candidate slabs, 3 runs (at most 128 atoms): from 75 s (1 face) to 2.5 min (7 faces) on 16 vCPUs, summing to 5.5 min.", "r²SCAN+rVV10 single point, 8 runs (cell with vacuum): from 11 s (45 atoms, 2 k-points) to 61 s (45 atoms, 6 k-points) on 16 vCPUs, summing to 4.8 min.", "r²SCAN+rVV10 single point, 3 runs: from 8 s (9 atoms, 72 k-points) to 51 s (36 atoms, 2 k-points, cell with vacuum) on 4 vCPUs, summing to 87 s.", "r²SCAN+rVV10 relaxation in a fixed cell, 6 runs (cell with vacuum): from 20 s (45 atoms, 3 k-points, 5 steps) to 2.2 min (72 atoms, 3 k-points, 7 steps) on 16 vCPUs, summing to 6.1 min.", "r²SCAN+rVV10 single point with band energies, 3 runs (cell with vacuum): from 38 s (54 atoms, 9 k-points, bands at 15 k-points) to 2.4 min (72 atoms, 6 k-points, bands at 14 k-points) on 16 vCPUs, summing to 4.5 min.", "r²SCAN+rVV10 single point with band energies, 2 runs (9 atoms, bands at 1 k-point): 4 s (3×3×3 k-mesh) and 5 s (4×4×4 k-mesh) on 4 vCPUs (AMD EPYC).", "HSE06 single point (9 atoms, 4×4×4 k-mesh): 8 s on 16 vCPUs (AMD EPYC).", "HSE06 single point, 2 runs (2 k-points, cell with vacuum): 34 s (36 atoms) and 61 s (45 atoms) on 16 vCPUs (AMD EPYC).", "Together these used 6.2 vCPU-hours.", "These runs were for 3 cuts of its faces together."]}}